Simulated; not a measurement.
{"formula": "SrGa2As2O7", "space_group": "R32", "property": "large polarons", "method": {"name": "r²SCAN, by Fröhlich's model and Feynman's solution of it, from the band masses, the Born charges and the vibrations at Γ", "program": "dft", "known_error": "In our tests on six simple semiconductors and halides, the electrons' coupling lay within 20% of the value that follows from measurements in five (listed by Devreese, arXiv:cond-mat/0004497) and was half of it in CuCl (whose measured phonon we took from memory), and holes, edges of d or f bands and compounds of Pb, Bi or Po weren't tested."}, "notes": ["Spin–orbit coupling is left out. Where an edge is made of the levels of As, other than s levels, it can change that carrier's mass severalfold, and the other values change with the mass.", "Masses are in electron masses, at the polar phonons' energy from each band edge, and α is the Fröhlich coupling. The model leaves out short-range forces, which can trap a carrier whatever its α.", "Here k is in the reciprocal vectors of the cell that is given.", "The remaining notes are on the crystal's structure and ground state.", "The gap in r²SCAN is typically 20 to 30% too narrow, by our tests."], "caution": "Some of these results are doubtful; see the notes after them.", "values": {"electron_frohlich_coupling": 6.18, "electron_polaron_binding_meV": null, "electron_polaron_mass_m_e": null, "hole_frohlich_coupling": null, "hole_polaron_binding_meV": null, "hole_polaron_mass_m_e": null, "mean_longitudinal_polar_phonon_meV": 41}, "structure": {"cell": {"a": 5.26, "c": 24.33}, "sites": [["Sr", "3a", 0, 0, 0], ["Ga", "6c", 0, 0, 0.4275], ["As", "6c", 0, 0, 0.231], ["O", "3b", 0, 0, 0.5], ["O", "18f", 0.0209, 0.4006, 0.9353]], "relaxed_in": "r²SCAN", "starting_structure": "a calculated one from the Open Quantum Materials Database"}, "ground_state": {"method": "r²SCAN", "program": "dft", "energy_above_hull_meV_per_atom": 10, "magnetic_order": "none"}, "notes_on_the_results": {"notes": ["ε∞ is 3.07 and ε₀ is 9.38, and 1/ε∞ − 1/ε₀, as a mean over directions, is 0.215. The longitudinal polar modes that screen most lie between 10 and 92 meV. One mean stands for them only roughly.", "Electrons, at a point near k = (0.34, 0.34, 0): the conductivity mass is 1.6, and α uses ⟨√m⟩² = 2.2. Summed over the polar modes, α is 6.18, and with a mean phonon of 41 meV the length √(ħ/2mω) is 6.4 Å. The polaron is bound by 287 meV, and its mass is 73. With the band's anisotropy, the coupling is taken to add to the polaron's mass as α = 8.50 would in a round band. By direction and band, the masses run from about 1.0 to 30 or more, so one mass stands for them only roughly. The polaron's binding and mass count as no value, since so strongly coupled a carrier may well trap itself and hop, which a large polaron's model doesn't describe.", "Holes, at Γ: the conductivity mass is 2.1, and α uses ⟨√m⟩² = 2.8. Summed over the polar modes, α is 7.32, and with a mean phonon of 41 meV the length √(ħ/2mω) is 5.7 Å. The polaron is bound by 354 meV, and its mass is 220. With the band's anisotropy, the coupling is taken to add to the polaron's mass as α = 9.91 would in a round band. By direction and band, the masses run from about 0.86 to 7.3 or more, so one mass stands for them only roughly. The polaron's binding and mass are unsure, since so strongly coupled a carrier may well trap itself and hop, which a large polaron's model doesn't describe. None of these numbers for the holes counts as a value, since in r²SCAN another valley at the zone-boundary point k = (0.5, 0, 0.5), or a flat stretch of the band, lies within 0.05 eV of their edge, and the model leaves that out."]}, "run_times": {"this_property": ["r²SCAN DFPT Γ-point phonons, permittivity and Born charges with their ground state (12 atoms, 49 k-points, further k-points of its own for the field's response): 16 s on 16 vCPUs (AMD EPYC).", "r²SCAN single point with band energies (12 atoms, 49 k-points, bands at 197 k-points): 10 s on 16 vCPUs (AMD EPYC).", "r²SCAN single point with band energies, 3 runs (12 atoms, 49 k-points): from 6 s (bands at 5 k-points) to 18 s (bands at 56 k-points) on 4 vCPUs (AMD EPYC), summing to 31 s.", "Together these used 9.0 vCPU-minutes."]}}